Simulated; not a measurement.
{"formula": "CuCr4GeS8", "space_group": "F-43m", "property": "barrier to an atom's migration", "of": {"atom": "Cu", "mechanism": "vacancy", "path": "the easiest"}, "method": {"name": "r²SCAN in a supercell, on paths from nudged elastic bands in the learned potential PET-OMat", "program": "The DFT code, with UPET 0.3.1 and ASE 3.30 for the paths", "known_error": ""}, "notes": ["The barrier is the least energy, above the lowest form of one isolated vacancy, at which the hops that were found join into an endless path. The energy to make the vacancy, its binding to other defects, and zero-point motion are left out.", "The supercell has 56 atoms and repeats every 10.0 Å, with the crystal's lattice held. The vacancy is neutral, since the crystal comes out as a metal. If the real one has a gap, its vacancy may be charged, and have another barrier.", "The potential's own figures and the size corrections come from structures that the learned potential PET-OMat relaxed and DFT didn't. The potential was trained on PBE.", "Each energy has its own size correction, for the strain between the defect and its periodic copies, which the potential finds in a cell of 224 atoms.", "PET-OMat takes no spins as input, and learned mostly from parallel ones.", "The search follows a limited number of forms and hops, and can miss a lower path.", "Fixed settings of the search for hops, unless a run says otherwise: BFGS relaxes the defect's forms to 0.015 eV/Å or for 150 steps, whichever comes first. Each hop is first relaxed halfway along, in up to 5 of the roomiest ways past the atoms in between. Only hops that may bear on a barrier, and a few more, get a band, by one of those ways. Another way gets one only if its middle lies below that band's top, so a lower way can be missed. A band starts with 5 to 9 images between its ends, and has springs of 1 eV/Å² and the improved tangent. FIRE moves it to 0.3 eV/Å or for 25 steps, and then, with its top image climbing and looser limits for the others, to 0.04 eV/Å or for 80 steps. A band that passes a resting place is split there. A top image that hasn't settled is then moved on its own, by BFGS. A hop is given up if its ends relax to other places, if over 0.12 eV/Å is left on its top image, or if an atom jumps over 2.2 Å between images. In a larger cell BFGS relaxes each form and saddle to 0.01 eV/Å or for 110 steps, with a saddle kept from moving along its unstable mode, or along its band if none is found. It counts as lost there if its fastest atom's distance to one of its 4 nearest neighbours changes by over 0.3 Å. Any band still running 120 minutes into the search is stopped, and so is any relaxation at 180 minutes.", "Fixed settings of the denser bands in PET-OMat: up to 12 hops that still have no saddle, and may decide the easiest path or the barrier that was asked for, get such bands from two starts, and keep the lower. Those have 7 to 35 images between their ends, whatever number the run has set, and springs of 5 eV/Å². FIRE moves them whole for up to 250 steps, and only then do their top images climb, by BFGS. They are given up 220 minutes into the search, and in this potential the search's other two limits on time are 180 minutes longer than usual.", "Fixed settings of DFT's correction of a hop: it takes up to 10 quasi-Newton steps, which start from the potential's force constants and move no atom over 0.2 Å. They end once the next is predicted to change the energy by under 0.02 eV, or 0.06 after the last that is allowed, and that change is added. A saddle whose first forces reach 0.15 eV/Å (rms) is also tested by a step off it, if any step is left.", "The remaining notes are on the crystal's structure and ground state.", "Without a U, r²SCAN can turn an insulating sulfide or selenide with moments into a metal, as r²SCAN did GaV₄S₈ in our tests, though most such metals had no gap in HSE06 either.", "r²SCAN can give a metal moments that are too large, or that the real one lacks, and can choose the wrong order."], "caution": "Some of these results are doubtful; see the notes after them.", "structure": {"cell": {"a": 9.994}, "sites": [["Cu", "4a", 0, 0, 0], ["Cr", "16e", 0.6287, 0.6287, 0.6287], ["Ge", "4c", 0.25, 0.25, 0.25], ["S", "16e", 0.387, 0.387, 0.387], ["S", "16e", 0.8669, 0.8669, 0.8669]], "relaxed_in": "r²SCAN", "starting_structure": "a guess, made by putting other elements into another crystal's structure, and relaxing or resizing it with learned potentials"}, "values": {"barrier_by_its_own_sites_alone_eV": 2.08, "path_crosses_the_crystal": "in all three directions", "hops_calculated_in_DFT": [{"between": "two Cu sites", "length_Å": 7.07, "direction": "along ⟨110⟩", "saddle_above_the_lowest_form_eV": 2.08}], "neighbours_of_the_moving_atom": {"at_the_limiting_saddle": "3 S at 2.19 to 2.22 Å and 1 Ge at 2.39 Å", "nearest_other_atom_there": "Cr at 2.63 Å", "nearest_S_there_had_they_not_moved": "2.05 to 2.16 Å", "nearest_S_when_it_is_on_its_lattice_site": "4 at 2.30 Å"}, "size_correction_in_the_barrier_eV": -0.04, "by_the_learned_potential_alone": {"barrier_by_its_own_sites_alone_eV": 1.77, "energies_along_the_limiting_hop_without_size_correction_eV": [0.0, 0.38, 0.99, 1.63, 1.82, 1.76, 1.81, 1.68, 1.05, 0.37, 0.0], "limiting_hop_bows_by_Å": 0.7}}, "ground_state": {"method": "r²SCAN", "program": "dft", "energy_above_hull_meV_per_atom": 4, "magnetic_order": "ferromagnetic"}, "notes_on_the_results": {"notes": ["Only hops between Cu's own sites were tried, and the limiting one is 7.07 Å long, while Ge has like sites 4.33 Å from them. A path by way of those is probably lower, so this needn't be Cu's real barrier. In three zinc-blende alloys, an ion's barrier by such long hops was 1.7 to 2.3 times that by short ones, at a composition where it had most of the sites.", "For the vacancy, DFT's energy is that of a structure which the potential relaxed and DFT didn't, since DFT's forces on it were already small. The search tries no hop longer than 7.5 Å, and the 2.08 eV hop is nearly that long, so it may have missed a lower path.", "In the potential, and before any correction for the cell's size, the limiting hop has a resting place on the way, 0.05 eV below the saddle.", "The supercell's net moment is 45.5 μB with the vacancy at rest, and 45.5 at the saddle. Each was started from one pattern of spins, and other states of the spins or orbitals, which weren't searched, could shift the barrier.", "On the potential's vacancy and saddle, r²SCAN found forces of 0.07 eV/Å (rms). Relaxing the saddle in r²SCAN moved atoms by up to 0.33 Å. That took 3 steps for the saddle.", "In the supercell the potential has 1.82 eV for the saddle that limits its own easiest path, and on the same structures, with no atom moved, a second potential, MACE-MPA-0, has 1.53 eV."]}, "run_times": {"this_property": ["The learned potential PET-OMat, relaxations and nudged elastic bands for a vacancy's hops, then single points of the smaller cell in MACE-MPA-0 (55 atoms, at least 1 path, minima and saddles relaxed again with 223 atoms): 2.3 min on 16 vCPUs (AMD EPYC).", "The learned potential PET-OMat, finite-difference Hessian to precondition DFT's steps, 2 runs (55 atoms): 55 to 56 s each on 4 vCPUs (AMD EPYC).", "r²SCAN single point, 5 runs (55 atoms, 54 k-points, spin-polarised): 47 s to 6.3 min each on 16 vCPUs (Intel Xeon), summing to 18 min.", "Together these used 5.5 vCPU-hours."]}}